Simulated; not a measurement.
{"formula": "YPSe2S2", "space_group": "P-1", "property": "lattice thermal conductivity", "of": {"temperature_K": 600}, "method": {"name": "the phonons' Boltzmann equation with three-phonon, four-phonon and isotope scattering, and wave-like tunnelling between branches, on forces from r²SCAN+rVV10", "program": "The DFT code, phono3py 4.13 and FourPhonon 1.3, with our own scripts for the force constants", "known_error": "In our test of r²SCAN+rVV10 near 300 K on 14 crystals of layers or chains, and none of molecules, it was typically a factor of 1.4 from the measured value, and mostly too high."}, "notes": ["Se and S are ordered here on sites with like surroundings, over which a real sample may mix them at random. The conductivity is the ordered model's. Scattering by disorder is left out, so the disordered alloy's may be several times lower, above all where it mixes unlike masses.", "The conductivity is a mean over directions, for the perfect lattice as it is at 0 K, whether or not that survives to this temperature.", "The force constants were fitted to the forces in 142 randomly displaced supercells, with Born charges found by perturbation theory with r²SCAN.", "Across weak bonds the value is the least sure: in three layered crystals, other random supercells moved it by 11 to 24%, and the ratio of the best direction to the worst by up to 37%.", "The strongest bonds set the cubic forces' share, which says little of a loosely held atom.", "The carriers' medians are weighted by the heat that each mode carries, and that of the free path needn't be the product of the other two. These medians follow whichever modes still carry the heat, so more scattering can raise them.", "The carriers' speed along a direction is only its part that way, and the figures that name no direction are of the mean.", "Branches are counted from the lowest at each wavevector.", "The phonons' mesh has 729 wavevectors, and a listed mode's share of the heat is that of all its equivalent wavevectors together. The modes nearest Γ also stand for the longer waves that the mesh misses, so their shares, and those of the lowest frequencies, depend on the mesh.", "Tunnelling between branches is in the conductivity, and is left out of the shares of the heat and of the medians.", "An element's sites are numbered in the order in which the structure lists them.", "Wavevectors q are in the reciprocal axes of the conventional cell.", "The remaining notes are on the crystal's structure and ground state.", "The gap in r²SCAN+rVV10 is typically 20 to 30% too narrow, by our tests."], "values": {"conductivity_W_per_m_K": 1.1, "conductivity_by_axis_W_per_m_K": {"a": 1.5, "b": 1.2, "c": 0.49}, "principal_conductivities_W_per_m_K": [0.46, 1.1, 1.7], "isotopically_pure_conductivity_W_per_m_K": 1.1, "conductivity_in_100_nm_grains_W_per_m_K": 0.9, "conductivity_by_axis_within_one_100_nm_grain_W_per_m_K": {"a": 1.3, "b": 1.0, "c": 0.38}, "frequency_below_which_heat_is_carried_in_100_nm_grains_cm-1": {"50%": 36, "90%": 109}, "percent_of_heat_by_the_lowest_three_branches_in_100_nm_grains": 77, "lattice_thermal_diffusivity_mm2_per_s": 0.67, "isochoric_heat_capacity_MJ_per_m3_K": 1.61, "heat_carriers": {"median_free_path_nm": 15, "median_speed_km_per_s": 1.8, "median_lifetime_ps": 7.6, "percent_of_heat_capacity_that_carries_half_the_heat": 1.0}, "heat_carriers_along_the_best_direction": {"median_speed_km_per_s": 1.7, "median_lifetime_ps": 6.6, "percent_of_heat_capacity_that_carries_half_the_heat": 0.74}, "heat_carriers_along_the_worst_direction": {"median_speed_km_per_s": 1.1, "median_lifetime_ps": 12, "percent_of_heat_capacity_that_carries_half_the_heat": 0.21}, "frequency_below_which_heat_is_carried_cm-1": {"50%": 33, "90%": 99}, "percent_of_heat_by_frequency_cm-1": {"0 to 20": 19, "20 to 40": 44, "40 to 60": 18, "60 to 80": 6, "80 to 100": 3, "100 to 120": 3, "120 to 140": 2, "over 140": 5}, "percent_of_heat_by_branch": {"1": 24, "2": 27, "3": 30, "4": 5, "5": 2, "6": 1, "7 to 36": 11}, "modes_that_carry_the_most_heat": [{"branch": 3, "at": "q = (1/9, 0, 0)", "equivalent_wavevectors": 2, "frequency_cm-1": 25, "speed_km_per_s": 4.3, "lifetime_ps": 18, "percent_of_heat": 2.5}, {"branch": 3, "at": "q = (0, 1/9, 0)", "equivalent_wavevectors": 2, "frequency_cm-1": 22, "speed_km_per_s": 3.8, "lifetime_ps": 20, "percent_of_heat": 2.1}, {"branch": 3, "at": "q = (1/9, 0, 1/9)", "equivalent_wavevectors": 2, "frequency_cm-1": 27, "speed_km_per_s": 3.6, "lifetime_ps": 22, "percent_of_heat": 1.9}, {"branch": 3, "at": "q = (0, 0, 1/9)", "equivalent_wavevectors": 2, "frequency_cm-1": 14, "speed_km_per_s": 2.6, "lifetime_ps": 36, "percent_of_heat": 1.8}, {"branch": 3, "at": "q = (0, 1/9, 1/9)", "equivalent_wavevectors": 2, "frequency_cm-1": 23, "speed_km_per_s": 3.4, "lifetime_ps": 19, "percent_of_heat": 1.5}, {"branch": 2, "at": "q = (0, 0, 1/9)", "equivalent_wavevectors": 2, "frequency_cm-1": 10, "speed_km_per_s": 2.0, "lifetime_ps": 44, "percent_of_heat": 1.3}, {"branch": 3, "at": "q = (1/9, 0, −1/9)", "equivalent_wavevectors": 2, "frequency_cm-1": 30, "speed_km_per_s": 3.9, "lifetime_ps": 12, "percent_of_heat": 1.2}, {"branch": 2, "at": "q = (0, 1/9, 0)", "equivalent_wavevectors": 2, "frequency_cm-1": 12, "speed_km_per_s": 2.2, "lifetime_ps": 31, "percent_of_heat": 1.1}], "heat_capacity_weighted_anharmonic_linewidth_percent_of_frequency": 3.4, "cubic_forces_at_classical_thermal_displacements_percent_of_harmonic": 24, "four_phonon_percent_of_heat_carrying_phonons_scattering": 12, "tunnelling_percent_of_conductivity": 12}, "structure": {"cell": {"a": 6.524, "b": 6.733, "c": 6.853, "alpha": 86.01, "beta": 87.14, "gamma": 84.84}, "sites": [["Y", "2i", 0.2068, 0.2064, 0.0664], ["P", "2i", 0.3038, 0.7627, 0.795], ["Se", "2i", 0.1081, 0.5202, 0.7451], ["Se", "2i", 0.3777, 0.764, 0.1093], ["S", "2i", 0.1016, 0.0125, 0.7414], ["S", "2i", 0.4393, 0.2474, 0.3778]], "relaxed_in": "r²SCAN+rVV10", "starting_structure": "a calculated one from the Open Quantum Materials Database"}, "ground_state": {"method": "r²SCAN+rVV10", "program": "dft", "energy_above_hull_meV_per_atom": 5, "magnetic_order": "none"}, "notes_on_the_results": {"notes": ["The direction of the lowest principal value lies 6° from the normal to a and b.", "The conductivity would be 14% higher without four-phonon scattering, and 2% lower in the relaxation-time approximation.", "Our own correction for the longest sound waves, which phono3py's mesh samples poorly, gives 11% of the conductivity.", "The grains' walls are taken to scatter every phonon. The conductivity in grains includes 0.13 W/(m K) of tunnelling, which was calculated again with the walls' scattering added to the modes' widths. The values by axis within one grain include tunnelling.", "Tunnelling isn't calculated again for the mean values without four-phonon scattering and with one isotope of each element, but is held at 0.13 W/(m K).", "By the fitted force constants, the lowest optical mode at Γ is 78 cm⁻¹, with 49% of its kinetic energy on Se (26% on Se2 and 23% on Se1), 30% on S (18% on S2 and 12% on S1) and 20% on Y; and the lowest mode of the waves that double the cell, at q = (0, 0, 1/2), is 18 cm⁻¹, moving the atoms mostly along b, with 46% of its kinetic energy on Se (26% on Se1 and 21% on Se2), 32% on Y and 14% on S (10% on S1). Under 40 cm⁻¹ the fit can be off by tens of cm⁻¹, and can hide a weak instability. A mode can be low because its atoms are heavy, so these shares needn't show which atom is held most loosely.", "A separate calculation of its harmonic spectrum, by frozen waves, found no imaginary mode at its own wavevectors."]}, "run_times": {"this_property": ["Drawing of randomly displaced supercells: 2 s on 4 vCPUs (Intel Xeon).", "r²SCAN+rVV10 single point, 146 runs: from 5 s (36 atoms, 2×2×2 k-mesh) to 26 s (60 atoms, 12 k-points) on 16 vCPUs (AMD EPYC), summing to 29 min.", "r²SCAN DFPT permittivity and Born charges with their ground state (12 atoms, 48 k-points, further k-points of its own for the field's response): 28 s on 16 vCPUs (AMD EPYC).", "phono3py and FourPhonon, phonon Boltzmann transport with three-phonon scattering and randomly sampled four-phonon processes, after a fit of force constants to given forces (12 atoms, 729 three-phonon q-points): 9.0 min on 16 vCPUs (AMD EPYC).", "Together these used 10 vCPU-hours."]}}